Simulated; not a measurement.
{"formula": "La2OS2", "space_group": "Pnma", "property": "electric field gradients and quadrupole couplings", "method": {"name": "r²SCAN", "program": "dft", "known_error": "In our tests on 74 crystals, 83 quadrupole couplings of various elements lay typically 10% from the measured ones, and within 25% four times in five, though small ones can be far off."}, "notes": ["The gradients are for atoms at rest. Vzz is the tensor's principal value of largest size. A coupling is the size of eQVzz/h, for the isotope's tabulated quadrupole moment Q (Stone, IAEA, INDC(NDS)-0833, 2021). A site's number counts its element's sites in the structure's order.", "The remaining notes are on the crystal's structure and ground state.", "The gap in r²SCAN is typically 20 to 30% too narrow, by our tests."], "caution": "Some of these results are doubtful; see the notes after them.", "structure": {"cell": {"a": 15.997, "b": 4.084, "c": 7.143}, "sites": [["La", "4c", 0.039, 0.25, 0.2082], ["La", "4c", 0.1727, 0.25, 0.7582], ["O", "4c", 0.0329, 0.25, 0.8665], ["S", "4c", 0.3261, 0.25, 0.5415], ["S", "4c", 0.3936, 0.25, 0.0137]], "relaxed_in": "r²SCAN", "starting_structure": "a calculated one from the Materials Project"}, "values": {"sites": {"La1": {"Vzz_1e21_V_per_m2": 13.2, "asymmetry": 0.73, "Vzz_axis": "along a", "isotope": "139La", "quadrupole_coupling_size_MHz": 65.8, "highest_NQR_line_MHz": 13.3}, "La2": {"Vzz_1e21_V_per_m2": -11.9, "asymmetry": 0.38, "Vzz_axis": "at 22° to its shortest bond (to O)", "isotope": "139La", "quadrupole_coupling_size_MHz": 59.4, "highest_NQR_line_MHz": 12.5}, "O": {"Vzz_1e21_V_per_m2": 0.29, "asymmetry": 0.87, "isotope": "17O", "quadrupole_coupling_size_MHz": 0.178, "highest_NQR_line_MHz": 0.048}, "S1": {"Vzz_1e21_V_per_m2": -1.54, "asymmetry": 0.71, "isotope": "33S", "quadrupole_coupling_size_MHz": 2.59, "highest_NQR_line_MHz": 1.4}, "S2": {"Vzz_1e21_V_per_m2": 0.44, "asymmetry": 0.2, "isotope": "33S", "quadrupole_coupling_size_MHz": 0.744, "highest_NQR_line_MHz": 0.374}}}, "ground_state": {"method": "r²SCAN", "program": "dft", "energy_above_hull_meV_per_atom": 8, "magnetic_order": "none"}, "notes_on_the_results": {"notes": ["Where the asymmetry is near 1, Vzz's sign and axis say little.", "The remaining notes are on the crystal's structure and ground state.", "The crystal lies 8 meV per atom above another structure of this formula, one from the Materials Project in space group P2_1/c."]}, "run_times": {"this_property": ["r²SCAN single point with electric field gradients (20 atoms, 100 k-points): 9 s on 16 vCPUs (AMD EPYC)."]}}